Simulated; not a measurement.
{"formula": "Rb3AsO4", "space_group": "Pnma", "property": "surface energy and band edges", "of": {"face": "(1 0 0)", "termination": "O, with 2 Rb at 1.07 Å beneath it as cut"}, "method": {"name": "r²SCAN on a slab, with HSE06 for the band edges that are marked so", "program": "dft", "known_error": "In our tests on ten faces, ionisation energies were on average 0.4 eV off in HSE06 and 0.8 in r²SCAN, and up to 1.1 and 1.7 too low (MgO), and seven faces' affinities 0.3 and 0.4 eV off on average, and up to 0.9 and 1.2; the surface energy is untested."}, "notes": ["The band edges are the crystal's own, and leave out the face's states in the gap.", "The cut breaks 18.3 Rb–O (2.70 to 3.05 Å) bonds per nm², for the two new faces together.", "The slab is bare and stoichiometric. A learned potential (PET-OMat) chose its cut and starting positions, from which r²SCAN relaxed it, with its middle held. A reconstruction may have been missed.", "The remaining notes are on the crystal's structure and ground state.", "The gap in r²SCAN is typically 20 to 30% too narrow, by our tests."], "caution": "The crystal's structure or ground state is in some doubt; see the notes after the results.", "structure": {"cell": {"a": 11.938, "b": 8.595, "c": 6.365}, "sites": [["Rb", "4c", 0.0701, 0.25, 0.138], ["Rb", "8d", 0.1446, 0.007, 0.696], ["As", "4c", 0.3859, 0.25, 0.7805], ["O", "4c", 0.266, 0.25, 0.925], ["O", "4c", 0.4962, 0.25, 0.9506], ["O", "8d", 0.1092, 0.5874, 0.1294]], "relaxed_in": "r²SCAN", "starting_structure": "a calculated one from the Materials Cloud three-dimensional crystals database, as copied in the data set Massive Atomic Diversity", "slab": {"atoms": 64, "thickness_A": 23.9, "surface_cell": {"a": 6.37, "b": 8.6, "gamma": 90.0}}}, "values": {"surface_energy_J_per_m2": 0.41, "ionisation_energy_eV": 5.56, "electron_affinity_eV": 1.39, "ionisation_energy_hse06_eV": 6.38, "electron_affinity_hse06_eV": 1.17, "gap_at_face_eV": 3.64, "filled_surface_states_above_valence_top_eV": 0.54, "tensile_surface_stress_averaged_over_directions_N_per_m": 0.3, "outer_atoms_move_out_from_slab_middle_A": {"O": -0.14}}, "ground_state": {"method": "r²SCAN", "program": "dft", "energy_above_hull_meV_per_atom": 0, "magnetic_order": "none"}, "notes_on_the_results": {"notes": ["The remaining notes are on the crystal's structure and ground state.", "Only estimates put some other structures of this formula higher, so one may still be lower. They rest partly on a stored DFT result in the DFT code's r²SCAN+rVV10, shifted by a fit to the scale of the DFT code's r²SCAN, and partly on a structure that a learned potential relaxed, and DFT didn't."]}, "run_times": {"this_property": ["The learned potential PET-OMat, first guess at the structure, which DFT may not use (32 atoms): 8 s on 4 vCPUs (Intel Xeon).", "The learned potential PET-OMat, screening and relaxations of candidate slabs, 3 runs (at most 128 atoms): from 1.8 min (1 face) to 14 min (12 faces) on 16 vCPUs (AMD EPYC), summing to 19 min.", "r²SCAN relaxation in a fixed cell, 6 runs (cell with vacuum): from 12 s (32 atoms, 6 k-points, 5 steps) to 1.7 min (64 atoms, 6 k-points, 6 steps) on 16 vCPUs, summing to 6.1 min.", "r²SCAN single point, 7 runs (cell with vacuum): from 16 s (64 atoms, 8 k-points) to 69 s (96 atoms, 4 k-points) on 16 vCPUs, summing to 5.8 min.", "r²SCAN single point, 5 runs (32 atoms): from 24 s (36 k-points) to 43 s (20 k-points) on 4 vCPUs, summing to 2.7 min.", "r²SCAN single point with band energies, 3 runs (cell with vacuum): from 54 s (64 atoms, 12 k-points, bands at 16 k-points) to 2.4 min (128 atoms, 4 k-points, bands at 12 k-points) on 16 vCPUs, summing to 4.7 min.", "r²SCAN single point with band energies, 2 runs (32 atoms, bands at 1 k-point): 24 s (12 k-points) and 31 s (18 k-points) on 4 vCPUs (Intel Xeon).", "HSE06 single point with band energies (32 atoms, 12 k-points, bands at 1 k-point): 42 s on 32 vCPUs (Intel Xeon).", "HSE06 single point, 3 runs (4 k-points, cell with vacuum): from 41 s (32 atoms) to 4.0 min (96 atoms) on 16 vCPUs, summing to 6.9 min.", "Together these used 12 vCPU-hours.", "These runs were for 3 cuts of its faces together."]}}